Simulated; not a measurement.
{"formula": "CaAu2SnGe", "space_group": "P4/nmm", "property": "plasma frequency and Fermi velocity", "method": {"name": "r²SCAN", "program": "The DFT code and BoltzTraP2 26.3.1", "known_error": "In our tests on 28 metals, its plasma frequencies missed the measured ones by 13% in the median and were mostly too high, most of all in the magnets Fe and FeSn, at 1.7 and 2.6 times the measured."}, "notes": ["BoltzTraP2 interpolated the bands from 1518 irreducible k-points. The sums over the Fermi surface are at 300 K, without spin–orbit coupling. The plasma frequency is Drude's, unscreened. All electrons are taken to have one mean free path λ, which isn't calculated. Correlations that make electrons heavier are left out."], "values": {"plasma_frequency_eV": 5.52, "rms_fermi_velocity_1e5_m_per_s": 8.64, "resistivity_times_mean_free_path_1e-16_ohm_m2": 14.4, "lowest_plasma_frequency_eV": 5.42, "highest_plasma_frequency_eV": 5.72, "resistivity_times_mean_free_path_along_best_axis_1e-16_ohm_m2": 14.3, "resistivity_times_mean_free_path_along_worst_axis_1e-16_ohm_m2": 14.5}, "structure": {"origin_choice": 2, "cell": {"a": 4.445, "c": 11.243}, "sites": [["Ca", "2c", 0.25, 0.25, 0.2219], ["Au", "2a", 0.75, 0.25, 0], ["Au", "2c", 0.25, 0.25, 0.6563], ["Sn", "2b", 0.75, 0.25, 0.5], ["Ge", "2c", 0.25, 0.25, 0.8754]], "relaxed_in": "r²SCAN", "starting_structure": "a calculated one from the Open Quantum Materials Database"}, "ground_state": {"method": "r²SCAN", "program": "dft", "energy_above_hull_meV_per_atom": 39, "magnetic_order": "none"}, "notes_on_the_results": {"notes": ["The plasma frequency is 5.42 eV in the ab plane and 5.72 along c, with a root mean square of 5.52. On their own k-mesh, these sums have 0.35 states per eV and atom at the Fermi level.", "The resistivity times λ is 14.3 × 10⁻¹⁶ Ω m² in the ab plane and 14.5 along c, with a harmonic mean of 14.4."]}, "run_times": {"this_property": ["r²SCAN single point with band energies (10 atoms, 196 k-points, bands at 50 k-points): 26 s on 4 vCPUs (AMD EPYC).", "r²SCAN single point with band energies, 9 runs (10 atoms, 196 k-points): from 9 s (bands at 105 k-points) to 32 s (bands at 320 k-points) on 16 vCPUs, summing to 3.2 min.", "BoltzTraP2, band interpolation and Boltzmann transport, 5 runs (10 atoms, 6 bands): from 7 s (50 irreducible k-points) to 22 s (1,518 irreducible k-points) on 4 vCPUs (AMD EPYC), summing to 56 s.", "Together these used 57 vCPU-minutes."]}}